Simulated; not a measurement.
{"formula": "CdTiO3", "space_group": "Pmc2_1", "property": "second-order optical susceptibility", "method": {"name": "r²SCAN perturbation theory to third order, for the electrons at low frequency with the ions held", "program": "The DFT code, with our own scripts for the figures over directions", "known_error": "In our tests on 17 crystals with gaps over 1.5 eV in r²SCAN, a main entry was typically 15% from the one measured with infrared light and at worst 3 times it, in NaNO₂, and small entries were far rougher."}, "notes": ["The response has local fields but no excitons, and keeps r²SCAN's own gap, which is about 2.8 eV on its k-mesh, though a mesh can miss the band edges.", "d is half of χ⁽²⁾, in Voigt's notation with x, y and z along a, b and c. Symmetry, and Kleinman's at low frequency, gives the entries that aren't listed, and all change sign in the inverted crystal.", "A powder's d is Kurtz and Perry's root mean square over orientations, which ignores phase matching. The largest d is a size, without its sign.", "The remaining notes are on the crystal's structure and ground state.", "A real form can lie above another if it is made at high pressure or temperature. DFT can also misrank two forms, as r²SCAN puts rutile above anatase, and hcp Co above bcc.", "The gap in r²SCAN is typically 20 to 30% too narrow, by our tests."], "caution": "Some of these results are doubtful; see the notes after them.", "structure": {"cell": {"a": 7.612, "b": 5.32, "c": 5.442}, "sites": [["Cd", "2a", 0, 0.2372, 0], ["Cd", "2b", 0.5, 0.2537, 0.0816], ["Ti", "4c", 0.2493, 0.2549, 0.5315], ["O", "2a", 0, 0.3424, 0.5796], ["O", "2b", 0.5, 0.1605, 0.5208], ["O", "4c", 0.2014, 0.0516, 0.2541], ["O", "4c", 0.2971, 0.4505, 0.8487]], "relaxed_in": "r²SCAN", "starting_structure": "a calculated one from the Materials Project"}, "values": {"powder_d_pm_per_V": 12.3, "largest_d_with_pump_and_harmonic_polarised_alike_pm_per_V": 19.4, "light_polarised_for_that_d": "along c", "d_pm_per_V": {"d33": 19.4, "d32": 7.79, "d31": 6.39}, "refractive_indices_for_light_polarised": {"along a": 2.504, "along b": 2.499, "along c": 2.465}, "miller_ratio_pm_per_V": 0.088}, "ground_state": {"method": "r²SCAN", "program": "dft", "energy_above_hull_meV_per_atom": 26, "magnetic_order": "none"}, "notes_on_the_results": {"notes": ["Miller's ratio is the powder's d over the cube of the mean linear susceptibility. The run bounds its own numerical error at 0.02 pm/V in an entry of d.", "A polar vibration, at 33 cm⁻¹, is too near zero to tell whether the crystal would distort.", "The remaining notes are on the crystal's structure and ground state.", "The crystal lies 26 meV per atom above another structure of this formula, one from the Materials Project in space group R-3."]}, "run_times": {"this_property": ["r²SCAN DFPT Raman tensors and χ⁽²⁾ with their ground state (20 atoms, 75 k-points, 120-point k-mesh for the density and further k-points of its own for the field's response): 3.4 min on 16 vCPUs (Intel Xeon)."]}}